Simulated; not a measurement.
{"formula": "Sr5Ag2Zn", "space_group": "I4/mcm", "property": "plasma frequency and Fermi velocity", "method": {"name": "r²SCAN", "program": "The DFT code and BoltzTraP2 26.3.1", "known_error": "In our tests on 28 metals, its plasma frequencies missed the measured ones by 13% in the median and were mostly too high, most of all in the magnets Fe and FeSn, at 1.7 and 2.6 times the measured."}, "notes": ["BoltzTraP2 interpolated the bands from 301 irreducible k-points. The sums over the Fermi surface are at 300 K, without spin–orbit coupling. The plasma frequency is Drude's, unscreened. All electrons are taken to have one mean free path λ, which isn't calculated. Correlations that make electrons heavier are left out.", "These are the figures of the magnetic order that is given, and can change much with that order."], "caution": "The crystal's structure or ground state is in some doubt; see the notes after the results.", "values": {"plasma_frequency_eV": 2.38, "rms_fermi_velocity_1e5_m_per_s": 3.75, "resistivity_times_mean_free_path_1e-16_ohm_m2": 34.4, "lowest_plasma_frequency_eV": 2.25, "highest_plasma_frequency_eV": 2.44, "resistivity_times_mean_free_path_along_best_axis_1e-16_ohm_m2": 32.5, "resistivity_times_mean_free_path_along_worst_axis_1e-16_ohm_m2": 39.0, "spin_polarisation_of_current_percent": -11}, "structure": {"cell": {"a": 8.498, "c": 15.936}, "sites": [["Sr", "4c", 0, 0, 0], ["Sr", "16l", 0.1706, 0.6706, 0.1437], ["Ag", "8h", 0.3807, 0.8807, 0], ["Zn", "4a", 0, 0, 0.25]], "relaxed_in": "r²SCAN", "starting_structure": "a calculated one from the Alexandria database"}, "ground_state": {"method": "r²SCAN", "program": "dft", "energy_above_hull_meV_per_atom": 3, "magnetic_order": "ferrimagnetic", "kind_of_order_is_decided_in_this_method": false}, "notes_on_the_results": {"notes": ["The plasma frequency is 2.44 eV in the ab plane and 2.25 along c, with a root mean square of 2.38.", "The resistivity times λ is 32.5 × 10⁻¹⁶ Ω m² in the ab plane and 39.0 along c, with a harmonic mean of 34.4.", "The mean plasma frequency is 1.59 eV for the majority spin and 1.77 eV for the minority spin, which add in squares. In these sums the two spins have 0.26 and 0.30 states per eV and atom, with root-mean-square velocities of 3.66 and 3.82 × 10⁵ m/s. With one relaxation time, the current's spin polarisation is 11%, in favour of the minority spin.", "The remaining notes are on the crystal's structure and ground state.", "The magnetic order is undecided, since a rougher run with opposed spins, which are slight within the atomic spheres, ended near or below parallel spins and wasn't followed up. DFT often gives a metal weak moments that the real one lacks, so this one's may not be real."]}, "run_times": {"this_property": ["r²SCAN single point with band energies, 7 runs (16 atoms, 144 k-points, spin-polarised): from 55 s (bands at 20 k-points) to 2.7 min (bands at 320 k-points) on 16 vCPUs (AMD EPYC), summing to 11 min.", "BoltzTraP2, band interpolation and Boltzmann transport, 4 runs (16 atoms): from 5 s (19 bands, 20 irreducible k-points) to 6 s (20 bands, 301 irreducible k-points) on 4 vCPUs (AMD EPYC), summing to 21 s.", "Together these used 2.8 vCPU-hours."]}}